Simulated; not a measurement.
{"title": "NH₂* + H* → NH₃(g), at two neighbouring top atoms (Ga–NH₂ and Ga–H) on otherwise H-covered GaN(0001), with one Sc atom in the nearest like top site that isn't bonded to the site", "sort": "recombinative desorption", "process": "epitaxy on GaN from the vapour, or its doping, pretreatment or contamination", "equation": "NH₂* + H* → NH₃(g)", "surface": "H-covered GaN(0001), with one Sc atom in the nearest like top site that isn't bonded to the site: the face that ends in Ga. Three top atoms in four bear H, except at the reacting site. The site is two neighbouring top atoms (Ga and Ga), of which the first bears NH₂ and the second H. In the equation, * marks a group on the surface.", "series": [{"series": "recombinative desorption, as a guest atom changes (reaction: NH₂* + H* → NH₃(g); crystal: GaN; face: (0001); cover of the other sites: H; at two neighbouring top atoms (Ga–NH₂ and Ga–H), with one top atom in four uncovered)", "what_changes": "a guest atom", "here": "with one Sc atom in the nearest like top site that isn't bonded to the site"}, {"series": "recombinative desorption, as the reaction changes (crystal: GaN; face: (0001); cover of the other sites: H; site: two neighbouring top atoms; a guest atom: with one Sc atom in the nearest like top site that isn't bonded to the site)", "what_changes": "the reaction", "here": "NH₂* + H* → NH₃(g), at two neighbouring top atoms (Ga–NH₂ and Ga–H), with one top atom in four uncovered"}], "method": {"slab": "The slab has 8 atomic layers, and was built at the bulk's r²SCAN+rVV10 lattice constants. Its lowest two layers are held, as is the underside's ending of H on three dangling bonds in four and BF₃ on the fourth. The top's reconstruction and cover were chosen, and weren't tested against others. For this record DFT relaxed all but the 45 held atoms of the slab's 128 (Ga₄₇ScB₃N₄₉H₁₉F₉), in a periodic cell of 11.01 by 11.01 Å at 120° (1.05 nm²) that is 25 Å high.", "dft": "Plane-wave PAW DFT in our DFT code, with a cutoff of 570 eV (around which the plane waves fade out), a 2×2 mesh of k-points shifted from Γ by 0.5 and 0.5 of a step, Gaussian smearing of 0.02 eV and a dipole correction. Each gas is one molecule in a box, at the same cutoff. Structures were converged on r²SCAN+rVV10's own forces, to 0.03 eV/Å unless a doubt says otherwise, by our optimiser, in which a learned potential only chooses the next point. Each energy is then a single point with a search for lower electronic states, magnetic ones included. The values in HSE06-D3(BJ), rev-vdW-DF2 and RPBE are such single points on r²SCAN+rVV10's structures, and not those methods' own minima or saddles. RPBE has no dispersion term, so can put a state that dispersion binds, as it does a large adsorbed molecule, far too high.", "search": "Paths were searched with the potential PET-MAD (PET-MAD-S 1.6, learned from r²SCAN without spin), with D3(BJ) added. From 1 choice of reacting atoms it relaxed 95 poses with the bonds half made, tried to climb from 1 of them to saddles, and drove the bonds from 26 other starts, and found 3 paths, repeats included. One of the lowest paths was then tried in DFT. Each saddle has a negative curvature in DFT, and was followed down on both sides. A lower path, or another reaction altogether, may exist.", "zero_point_terms": "They are harmonic, from the vibrations of 12 atoms at and around the reacting bonds, with all the others held. Each is for r²SCAN+rVV10's own states, and needn't suit a method whose value is between others."}, "known_errors": ["This sort of step missed our check against measurements. Against 6 measured barriers to the desorption of H₂ from Si, Ge and diamond, and of HCl and HBr from Ge, with zero-point terms added and the lowest of our mechanisms for each, r²SCAN+rVV10 was off by 0.33 eV on average (15% of their mean size), and too high in 4. On the same structures the error was 0.34 eV (15%) in HSE06-D3(BJ), 0.43 eV (19%) in rev-vdW-DF2, 0.49 eV (21%) in RPBE. Of 8 differences over 0.3 eV between those cases, r²SCAN+rVV10 had the right sign in 8, and was off by 0.63 eV (39%) on average. Most of the references rest on desorption peaks with an assumed prefactor, and are uncertain by about 15%. The largest misses, on diamond, are each for one mechanism. ", "In 94 random steps of this kind, a second search with two to four times the tries found a path more than 0.1 eV lower, or one with no barrier, in 6, where barriers averaged 1.0 eV. Six slower ones hadn't ended, and neither search can find a mechanism that wasn't among its routes.", "On our structures, mostly of non-metals, VASP's single points repeated 133 of r²SCAN+rVV10's barriers to 0.008 eV on average (1% of their mean size), and 159 reaction energies to 0.012 eV (1%). A finer k-mesh moved such values by under 0.01 eV on average (under 1%), and by 0.17 eV at most.", "Energies are electronic ones, extrapolated to no smearing, with no zero-point, thermal or entropy terms and no spin–orbit coupling. They hold for this slab and coverage, and the slab's size wasn't varied for this case."], "doubts": ["Some of these results are doubtful; see the notes after them."], "reacting_bonds": {"site_and_mechanism": "the two groups join and leave", "bonds_to_form": ["N126–H125"], "bonds_to_break": ["Ga3–H125"], "bonds_free_to_break_or_stay": ["Ga6–N126"]}, "outcome": "One saddle was found on the path. The path's largest rise is from the surface before the step to the products apart.", "values": [{"quantity": "barrier", "definition": "The energy of the saddle less that of the surface before the step.", "eV": {"r²SCAN+rVV10": 2.27, "HSE06-D3(BJ)": 2.38, "rev-vdW-DF2": 2.05, "RPBE": 2.06}, "agreement": "The slab's 3 methods with dispersion span 0.33 eV, or 15% of r²SCAN+rVV10's value.", "zero_point_term_to_add_eV": {"r²SCAN+rVV10": -0.07}}, {"quantity": "reverse barrier", "definition": "The energy of the saddle less that of the path's end.", "eV": {"r²SCAN+rVV10": 0.27, "HSE06-D3(BJ)": 0.34, "rev-vdW-DF2": 0.32, "RPBE": 0.34}, "agreement": "The slab's 3 methods with dispersion span 0.07 eV, or 26% of r²SCAN+rVV10's value.", "zero_point_term_to_add_eV": {"r²SCAN+rVV10": -0.16}}, {"quantity": "largest rise", "definition": "Each method's own largest rise from one state to a later one, between the reactants and the products, among the states that it calculated. In r²SCAN+rVV10 it's from the surface before the step to the products apart.", "eV": {"r²SCAN+rVV10": 3.05, "HSE06-D3(BJ)": 3.07, "rev-vdW-DF2": 2.63, "RPBE": 2.11}, "agreement": "The slab's 3 methods with dispersion span 0.44 eV, or 14% of r²SCAN+rVV10's value.", "zero_point_term_to_add_eV": {"r²SCAN+rVV10": -0.01}}, {"quantity": "reaction energy", "definition": "The energy of the products apart less that of the surface before the step. It's negative where the step releases energy. The surface after is the lowest of 2 relaxed forms.", "eV": {"r²SCAN+rVV10": 3.05, "HSE06-D3(BJ)": 3.07, "rev-vdW-DF2": 2.63, "RPBE": 2.11}, "agreement": "The slab's 3 methods with dispersion agree on the sign, and span 0.44 eV, or 14% of r²SCAN+rVV10's value. RPBE, without dispersion, has the same sign as r²SCAN+rVV10.", "zero_point_term_to_add_eV": {"r²SCAN+rVV10": -0.01}}, {"quantity": "reaction energy before anything leaves", "definition": "The energy of the path's end less that of the surface before the step.", "eV": {"r²SCAN+rVV10": 2.0, "HSE06-D3(BJ)": 2.04, "rev-vdW-DF2": 1.73, "RPBE": 1.72}, "agreement": "The slab's 3 methods with dispersion agree on the sign, and span 0.31 eV, or 16% of r²SCAN+rVV10's value. RPBE, without dispersion, has the same sign as r²SCAN+rVV10.", "zero_point_term_to_add_eV": {"r²SCAN+rVV10": 0.09}}, {"quantity": "desorption energy of what leaves", "definition": "The energy of the products apart less that of the path's end. It includes the surface's relaxation afterwards, and no barrier to it was searched for.", "eV": {"r²SCAN+rVV10": 1.05, "HSE06-D3(BJ)": 1.03, "rev-vdW-DF2": 0.89, "RPBE": 0.39}, "agreement": "The slab's 3 methods with dispersion agree on the sign, and span 0.16 eV, or 15% of r²SCAN+rVV10's value. RPBE, without dispersion, has the same sign as r²SCAN+rVV10.", "zero_point_term_to_add_eV": {"r²SCAN+rVV10": -0.1}}], "rate_constants": {"about": "log₁₀ of rates in s⁻¹ over one saddle at one site, by harmonic transition-state theory. Each takes its method's energies, and r²SCAN+rVV10's quantum vibrations of the atoms that the zero-point terms cover, with those under 50 cm⁻¹ raised to that. The spread is that of the methods with dispersion. It isn't the whole error, since tunnelling, other paths, anharmonic motion and the other atoms' entropy are left out. None is given where a barrier is too low for the theory, or from a molecule that the method binds by under 3kT. They haven't been checked against measurements, and aren't rates of growth or etching.", "tables": [{"of": "From the surface before the step over the saddle. The products lie above this saddle, so the whole step can be far slower.", "rates": [{"celsius": 700, "log10_per_second": {"r²SCAN+rVV10": 2.0, "HSE06-D3(BJ)": 1.4, "rev-vdW-DF2": 3.1, "RPBE": 3.1}, "spread_in_decades": 1.7}, {"celsius": 900, "log10_per_second": {"r²SCAN+rVV10": 4.0, "HSE06-D3(BJ)": 3.5, "rev-vdW-DF2": 4.9, "RPBE": 4.9}, "spread_in_decades": 1.4}, {"celsius": 1100, "log10_per_second": {"r²SCAN+rVV10": 5.4, "HSE06-D3(BJ)": 5.0, "rev-vdW-DF2": 6.2, "RPBE": 6.2}, "spread_in_decades": 1.2}]}, {"of": "Backwards from the path's end over the saddle. The molecule can desorb instead, so this doesn't rank gases by how readily they react.", "rates": [{"celsius": 700, "log10_per_second": {"r²SCAN+rVV10": 11.8, "HSE06-D3(BJ)": 11.5, "rev-vdW-DF2": 11.6, "RPBE": 11.5}, "spread_in_decades": 0.3}, {"celsius": 900, "log10_per_second": {"r²SCAN+rVV10": 12.0, "HSE06-D3(BJ)": 11.7, "rev-vdW-DF2": 11.8, "RPBE": null}, "spread_in_decades": 0.3}, {"celsius": 1100, "log10_per_second": {"r²SCAN+rVV10": 12.1, "HSE06-D3(BJ)": 11.9, "rev-vdW-DF2": 12.0, "RPBE": null}, "spread_in_decades": 0.2}]}]}, "states": {"about": "All of these are r²SCAN+rVV10's, unless a key names another method. An atom's number is its place in the cell, and a bonded neighbour is any atom within about 1.3 times the sum of the covalent radii, which at a saddle can be a mere contact. Energies count from the surface before the step, with any arriving gas far away. An imaginary wavenumber is from DFT's curvature along a direction that the optimiser's model gave, so its size is a lower limit. Stiff vibrations are the harmonic ones above 1300 cm⁻¹, of the atoms around the reacting bonds alone. A slab's gap and edges are those of the whole thin slab at its k-points, surface states and underside included, so they aren't the material's own. Those points omit Γ, so they can overstate even the slab's gap, and serve only to compare states. Where a molecule has no bound empty level, its LUMO is a state of its box. The dipole is the whole cell's, and is positive where its positive end is on top.", "in_order": [{"state": "the surface before the step", "is": "a minimum", "energy_eV": 0.0, "lengths_Å": {"N126–H125": 3.81, "Ga3–H125": 1.56, "Ga6–N126": 1.97}, "stiff_vibrations_per_cm": [1561, 1948, 3446, 3528], "bonded_neighbours_Å": {"Ga3": "H125 1.56, N15 1.96, N17 1.98, N13 1.98", "Ga6": "N17 1.93, N20 1.95, N16 1.96, N126 1.97", "H125": "Ga3 1.56", "N126": "H127 1.02, H128 1.02, Ga6 1.97, Sc4 2.41"}, "bader_charges_e": {"Ga3": 1.49, "Ga6": 1.67, "H125": -0.39, "N126": -1.34}, "gap_eV": {"r²SCAN+rVV10": 3.23, "HSE06-D3(BJ)": 4.11}, "band_edges_from_the_vacuum_eV": {"r²SCAN+rVV10": {"highest_filled": -6.45, "lowest_empty": -3.22}, "HSE06-D3(BJ)": {"highest_filled": -6.96, "lowest_empty": -2.85}}, "dipole_e_Å": 1.07}, {"state": "the path's start", "is": "a minimum", "energy_eV": 0.0, "lengths_Å": {"N126–H125": 3.81, "Ga3–H125": 1.56, "Ga6–N126": 1.97}}, {"state": "the saddle", "is": "a saddle", "energy_eV": 2.27, "lengths_Å": {"N126–H125": 1.37, "Ga3–H125": 1.86, "Ga6–N126": 1.96}, "angles_deg": {"Ga3–H125–N126": 142, "Ga6–N126–H125": 95}, "imaginary_wavenumber_per_cm": 1191, "stiff_vibrations_per_cm": [1308, 1550, 3458, 3554], "bonded_neighbours_Å": {"Ga3": "H125 1.86, N15 2.04, N13 2.08, N17 2.09", "Ga6": "N17 1.90, N20 1.95, N16 1.96, N126 1.96", "H125": "Ga3 1.86", "N126": "H128 1.02, H127 1.02, Ga6 1.96"}, "bader_charges_e": {"Ga3": 0.93, "Ga6": 1.68, "H125": 0.14, "N126": -1.2}, "gap_eV": {"r²SCAN+rVV10": 1.42, "HSE06-D3(BJ)": 1.98}, "dipole_e_Å": 1.21, "other_bonds_since_the_reactants": "Sc4–N126 parted"}, {"state": "the path's end", "is": "a minimum", "energy_eV": 2.0, "lengths_Å": {"N126–H125": 1.04, "Ga3–H125": 2.55, "Ga6–N126": 2.05}, "stiff_vibrations_per_cm": [1583, 1619, 2974, 3455, 3541], "bonded_neighbours_Å": {"Ga3": "N15 2.10, N13 2.12, N17 2.15", "Ga6": "N17 1.88, N20 1.93, N16 1.94, N126 2.05", "H125": "N126 1.04", "N126": "H128 1.02, H127 1.02, H125 1.04, Ga6 2.05"}, "bader_charges_e": {"Ga3": 0.65, "Ga6": 1.68, "H125": 0.42, "N126": -1.19}, "gap_eV": {"r²SCAN+rVV10": 1.11, "HSE06-D3(BJ)": 1.57}, "dipole_e_Å": 1.33, "other_bonds_since_the_reactants": "Sc4–N126 parted"}, {"state": "the surface after the step", "is": "a minimum", "bonded_neighbours_Å": {"Ga3": "N17 1.86, N15 1.88, N13 1.89", "Ga6": "N17 2.10, N20 2.13, N16 2.14"}, "bader_charges_e": {"Ga3": 1.59, "Ga6": 0.62}, "gap_eV": {"r²SCAN+rVV10": 1.53, "HSE06-D3(BJ)": 2.07}, "band_edges_from_the_vacuum_eV": {"r²SCAN+rVV10": {"highest_filled": -5.09, "lowest_empty": -3.56}, "HSE06-D3(BJ)": {"highest_filled": -5.27, "lowest_empty": -3.2}}, "dipole_e_Å": 0.83}, {"state": "the leaving gas", "is": "a molecule of NH₃", "lengths_Å": {"N126–H125": 1.01}, "stiff_vibrations_per_cm": [1669, 1669, 3472, 3592, 3593], "bonded_neighbours_Å": {"H125": "N126 1.01", "N126": "H128 1.01, H127 1.01, H125 1.01"}, "bader_charges_e": {"H125": 0.35, "N126": -1.05}, "homo_lumo_gap_eV": {"r²SCAN+rVV10": 6.23, "HSE06-D3(BJ)": 6.76}}]}, "structures": {"about": "Positions in Å of the reacting groups and the atoms that hold them, with the vacuum along +z. The slab is periodic in its plane, so two bonded atoms may be printed a cell apart. The minima and saddles are r²SCAN+rVV10's.", "the path's start": "Ga3 0.92 1.60 16.51; Sc4 6.36 1.69 16.68; Ga6 3.72 3.14 16.40; N13 1.79 0.00 15.74; N15 -0.90 1.59 15.78; N16 4.56 1.55 15.64; N17 1.88 3.18 15.82; N20 4.60 4.76 15.77; H125 1.01 1.55 18.07; N126 4.65 2.66 18.07; H127 4.08 2.03 18.63; H128 4.89 3.44 18.68", "the saddle": "Ga3 0.93 1.60 16.71; Sc4 6.55 1.61 16.62; Ga6 3.59 3.18 16.39; N13 1.79 -0.03 15.75; N15 -0.88 1.58 15.78; N16 4.60 1.59 15.84; N17 1.81 3.22 15.72; N20 4.58 4.75 15.79; H125 2.07 2.15 18.07; N126 3.20 2.89 18.29; H127 2.89 3.70 18.80; H128 3.84 2.37 18.88", "the path's end": "Ga3 0.93 1.57 16.82; Sc4 6.59 1.61 16.62; Ga6 3.60 3.20 16.32; N13 1.79 -0.04 15.75; N15 -0.89 1.58 15.78; N16 4.60 1.60 15.88; N17 1.81 3.21 15.75; N20 4.59 4.76 15.77; H125 2.60 2.54 18.48; N126 3.37 3.24 18.36; H127 2.98 4.13 18.67; H128 4.15 3.01 18.97"}, "notes_on_the_results": {"doubts": ["As relaxed, the surface differs from the surface as it was built and described: it has gained 1 Ga–H bond and 1 Sc–N bond and has lost 1 Sc–H bond."]}, "run_times": ["relaxations with the learned potential PET-MAD and D3(BJ) (128 atoms): 70 s on 8 vCPUs (Intel Xeon).", "search for the step's paths with the learned potential PET-MAD and D3(BJ) (128 atoms): 4,916 s on 16 vCPUs (AMD EPYC).", "r²SCAN+rVV10 relaxation in our DFT code, with the learned potential PET-MAD choosing the steps, 4 runs (124 to 128 atoms): 136 to 1,027 s each on 16 vCPUs (AMD EPYC, Intel Xeon, Intel Xeon 6975P-C).", "r²SCAN+rVV10 single point in our DFT code, with a search for lower electronic states, 8 runs (124 to 128 atoms): 182 to 697 s each on 16 vCPUs (AMD EPYC, Intel Xeon).", "r²SCAN+rVV10 search for saddles and their ends in our DFT code, with the learned potential PET-MAD choosing the steps (128 atoms): 4,209 s on 16 vCPUs (Intel Xeon).", "r²SCAN+rVV10 relaxation of a molecule in our DFT code, with the learned potential PET-MAD choosing the steps (4 atoms): 38 s on 8 vCPUs (Intel Xeon).", "r²SCAN+rVV10 single point of a molecule in our DFT code, with a search for lower electronic states (4 atoms): 16 s on 8 vCPUs (AMD EPYC).", "rev-vdW-DF2 single point of a molecule in our DFT code, with a search for lower electronic states (4 atoms): 31 s on 8 vCPUs (Intel Xeon).", "RPBE single point of a molecule in our DFT code, with a search for lower electronic states (4 atoms): 6 s on 8 vCPUs (AMD EPYC).", "HSE06-D3(BJ) single point of a molecule in our DFT code, with a search for lower electronic states (4 atoms): 11 s on 8 vCPUs (AMD EPYC).", "rev-vdW-DF2 single point in our DFT code, with a search for lower electronic states (128 atoms): 146 s on 16 vCPUs (Intel Xeon).", "RPBE single point in our DFT code, with a search for lower electronic states (128 atoms): 93 s on 16 vCPUs (AMD EPYC).", "HSE06-D3(BJ) single point in our DFT code, with a search for lower electronic states (128 atoms): 916 s on 16 vCPUs (Intel Xeon).", "rev-vdW-DF2 single points on 3 structures in our DFT code, with a search for lower electronic states (128 atoms): 780 s on 16 vCPUs (Intel Xeon).", "RPBE single points on 3 structures in our DFT code, with a search for lower electronic states (128 atoms): 2,247 s on 16 vCPUs (Intel Xeon).", "HSE06-D3(BJ) single points on 3 structures in our DFT code, with a search for lower electronic states (128 atoms): 11,384 s on 16 vCPUs (Intel Xeon).", "r²SCAN+rVV10 force constants by finite differences in our DFT code, 4 runs (124 to 128 atoms): 1,169 to 3,343 s each on 16 vCPUs (AMD EPYC, Intel Xeon).", "r²SCAN+rVV10 force constants by finite differences in our DFT code (4 atoms): 146 s on 8 vCPUs (Intel Xeon)."]}